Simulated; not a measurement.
{"fragment": "Ir(CH2CHCHCH2)Cp", "formula": "IrC9H11", "covered_by": "(Cp)*, 3 in the cell, or 1.9 a nm²", "abbreviations": {"Cp": "cyclopentadienyl, C5H5"}, "face": "Ir(111)", "about": "Part of a network of reactions for the thermal atomic layer deposition of Ir on itself. The slab was cut from the crystal at rev-vdW-DF2's lattice (a = 3.859 Å), and is 11.1 Å thick, with its lowest 67% of atoms held. In rev-vdW-DF2's tests of this slab with Cl, CO and an adatom, a finer k-mesh than the energies' moved an energy of adsorption by up to 0.02 eV (1.0%), a wider cell (where the site was the same) by 0.05 eV (2.3%), and more held layers by 0.06 eV (2.9%), where the percentages are of those energies' mean size.", "method": "Plane-wave PAW DFT in our DFT code. rev-vdW-DF2 made the structures and vibrations, from starts that learned potentials proposed, and r²SCAN+rVV10, optB88-vdW and RPBE are single points on those structures. optB88-vdW is close kin to rev-vdW-DF2, so their agreement shows little. RPBE has no dispersion, so it binds large fragments too weakly, to the slab and to each other. A star marks what is adsorbed. Energies are electronic, with no zero-point energy unless they say so. PET-MAD ran with D3 dispersion. The slab is Ir150, with its lowest 100 atoms held, in a cell of 1.61 nm² by 32.5 Å, with a dipole correction. Its k-mesh is 2×2 shifted for structures and 3×3 shifted for energies, which are extrapolated from a Gaussian smearing of 0.2 eV. Each energy had a search for lower electronic states. rev-vdW-DF2's also tested for a magnet, and the other methods have spin only where it found one. In a bond or a structure the slab's atoms are marked (s) and the layer's (l), and z is from the slab's highest atom under the layer alone. Atoms count as bonded within 1.22 times the sum of their covalent radii plus 0.1 Å, and hollows of different stacking aren't told apart. Wavenumbers are with the slab held still, so by the reduced mass the stretch of a bond to one of its atoms is too low, by up to about half where that atom is much the lighter. The layer is held still too, so the stretch of a heavy atom's bond to one of its light atoms can be several times too low. The layer's copies are spectators, and whatever the equation names is added to them. Every structure has that same count, which stay whole on the slab but are arranged anew, and its energy is taken against the layer alone, as its own search arranged it, which needn't be the lowest way. What is added can squeeze the spectators into the rest of a small cell, which can cost more than on a wide face at this coverage. Only a metal atom that is added, bare or in a complex, may bond to spectators, and not if one of its ligands is their like. Any other bond to one counts as another species, and so as another step. Whether such a layer would form, or last at a process's temperature, isn't tested here.", "the_layer_alone_in_rev-vdW-DF2": {"copies_by_their_bonds": {"C to 1 Ir (×5)": 3}}, "known_errors": ["Against 9 binding energies of H, O and small molecules on Ru, Rh and Ir, derived from measurements, the mean absolute error was 0.33 eV (29% of the mean size) in rev-vdW-DF2, 0.49 (43%) in r²SCAN+rVV10, 0.33 (29%) in optB88-vdW and 0.29 (25%) in RPBE. In rev-vdW-DF2, all of them were too strong. RPBE's error is mostly that of NH₃ and two alkanes, which it binds too weakly or not at all. In rev-vdW-DF2, 7 differences between them of over 0.2 eV (0.61 on average) were 25% off, and 100% had the right sign. So rev-vdW-DF2 missed our pass mark (0.2 eV and 25%, with differences under 50% off and 85% right in sign). Trends between faces are barely tested. No measured case had a halogen, a precursor or a large ligand, or was on Mo or a compound.", "In all 26 whole reactions that were checked against tabulated enthalpies (of metal halides, carbonyls and RuO₄), all four methods put the way from the gaseous precursor to the film too far uphill, by a mean 1.6 to 1.9 eV a molecule (47% to 57% of the mean size). Their spread doesn't show this error, and how it's shared among the steps is unknown.", "That check is of clean faces. Among spectators only two values were checked, water's binding among O on Ru and CO's barrier to burning among O on Rh (with 0.44 of a layer, against the measured 0.5), and the mean absolute error was 0.18 eV (20% of the mean size) in rev-vdW-DF2, 0.33 (37%) in r²SCAN+rVV10, 0.18 (21%) in optB88-vdW and 0.27 (30%) in RPBE. These are too few for a pass.", "A lower arrangement may exist. A fragment that is no step's reactant has seldom had such a start.", "Of 161 random states and tops on covered faces, a search twice as long from another seed found one lower by over 0.1 eV for 29 (18%), by 1.12 eV at most, and only a higher one for 25. It found one for 1 of the 2 that had none.", "In 14 random cases with no spin in the narrower cells, VASP's r²SCAN+rVV10 gave the saddles' heights over their two ends within 0.008 eV of this program's on average (1.0% of their mean size), and 0.04 eV at worst."], "search": "The learned potential PET-MAD relaxed 56 starts, and then 48 changes to the lowest. The starts brought the free molecule down onto the layer or into a hole in it, or took its poses from the clean face, so a lower form may lie behind a barrier. Another learned potential relaxed the lowest again. DFT relaxed 5 of the proposed structures.", "reaction": "Ir(CH2CHCHCH2)Cp(g) → Ir(CH2CHCHCH2)(Cp)*", "its_energy_eV": {"covered": {"rev-vdW-DF2": -0.9, "r²SCAN+rVV10": -1.11, "optB88-vdW": -1.11, "RPBE": 0.48, "range": "1.59 eV, 177% of their mean size (0.21 eV without RPBE)", "signs": "differ, but only by RPBE's"}, "clean": {"rev-vdW-DF2": -1.01, "r²SCAN+rVV10": -1.34, "optB88-vdW": -1.06, "RPBE": 0.33}}, "rise_from_the_clean_face_eV": {"rev-vdW-DF2": 0.12, "r²SCAN+rVV10": 0.23, "optB88-vdW": -0.04, "RPBE": 0.15, "range": "0.27 eV, 200% of their mean size (0.27 eV without RPBE)", "signs": "differ"}, "in_rev-vdW-DF2": {"bonded": "no bond to the slab", "bonded_on_the_clean_face": "C to 1 Ir", "bonds_to_the_slab_Å": "none, and the nearest contact is 2.68 Å", "own_bonds_Å": {"Ir1–C2": 2.14, "Ir1–C5": 2.13, "C2–C5": 1.44, "Ir1–C7": 2.14, "C5–C7": 1.43, "Ir1–C9": 2.14, "C7–C9": 1.44, "Ir1–C12": 2.29, "Ir1–C14": 2.29, "C12–C14": 1.43, "Ir1–C16": 2.2, "C14–C16": 1.43, "Ir1–C18": 2.19, "C16–C18": 1.44, "Ir1–C20": 2.2, "C12–C20": 1.43, "C18–C20": 1.44}, "bader_charge_e": -0.03, "bader_charges_e": {"Ir1": 0.53, "C2": -0.11, "C5": -0.12, "C7": -0.11, "C9": -0.11, "C12": -0.1, "C14": -0.1, "C16": -0.11, "C18": -0.11, "C20": -0.11}, "work_function_eV": {"the_layer_alone": 4.04, "with_it": 4.07}, "wavenumbers_cm-1": "24 27 37 57 69 74 109 155 162 297 333 350 375 406 426 479 499 573 577 677 785 796 800 808 812 820 829 873 881 889 911 931 948 958 981 987 1019 1034 1037 1045 1095 1135 1161 1233 1325 1335 1348 1390 1396 1402 1443 1458 2975 2995 3000 3023 3066 3070 3073 3090 3132 3135 3158", "to_the_nearest_spectators_Å": ["H6–H(l) 2.18", "C5–H(l) 2.90", "Ir1–H(l) 3.10"], "structure_Å": "Ir1 0.00 0.00 4.32; C2 0.44 2.06 4.69; H3 -0.10 2.47 5.55; H4 1.50 2.35 4.66; C5 -0.23 1.92 3.42; H6 0.22 2.15 2.44; C7 -1.50 1.26 3.46; H8 -2.00 1.02 2.52; C9 -1.93 0.81 4.76; H10 -1.91 1.51 5.61; H11 -2.77 0.11 4.79; C12 1.57 -1.44 3.47; H13 2.18 -1.26 2.58; C14 0.31 -2.10 3.47; H15 -0.19 -2.51 2.59; C16 -0.17 -2.14 4.82; H17 -1.11 -2.58 5.15; C18 0.81 -1.52 5.68; H19 0.77 -1.43 6.76; C20 1.87 -1.05 4.82; H21 2.76 -0.53 5.15; H(l) 1.82 3.62 2.38; H(l) -1.25 4.50 2.57; H(l) -2.12 -1.20 2.41"}, "notes": ["Ir(CH2CHCHCH2)(Cp)* is bound differently on the clean face (C to 1 Ir), so the two faces' values are of unlike states."], "run_times": ["a search for a fragment's layers with the learned potential PET-MAD (230 atoms): 4,885 s on 16 vCPUs (AMD EPYC).", "anneals by molecular dynamics, and relaxations with a learned potential, and not DFT (180 atoms): 146 s on one shared H100.", "relaxations with a learned potential, and not DFT, 2 runs (180 to 201 atoms): 1 to 2 s each on one shared H100.", "rev-vdW-DF2 relaxation of a slab in our DFT code, 9 runs (180 to 201 atoms): 257 to 5,597 s each on 16 vCPUs (AMD EPYC, Intel Xeon).", "a run of our DFT code that needed more memory, 2 runs (180 atoms): 338 to 435 s each on 16 vCPUs (AMD EPYC).", "rev-vdW-DF2 single point on a slab in our DFT code, with a search for lower electronic states, 3 runs (180 to 201 atoms): 884 to 5,528 s each on 32 vCPUs (AMD EPYC, Intel Xeon).", "a search for a fragment's poses with the learned potential PET-MAD (171 atoms): 1,483 s on 16 vCPUs (Intel Xeon).", "a search for a fragment's poses among spectators with the learned potential PET-MAD (201 atoms): 678 s on 16 vCPUs (AMD EPYC).", "r²SCAN+rVV10 single point on a slab in our DFT code, with a search for lower electronic states (180 atoms): 1,523 s on 16 vCPUs (Intel Xeon).", "optB88-vdW single point on a slab in our DFT code, with a search for lower electronic states (180 atoms): 271 s on 16 vCPUs (AMD EPYC).", "RPBE single point on a slab in our DFT code, with a search for lower electronic states (180 atoms): 301 s on 16 vCPUs (AMD EPYC).", "rev-vdW-DF2 single point on a slab in our DFT code, with a search for lower electronic states (180 atoms): 192 s on 16 vCPUs (Intel Xeon).", "rev-vdW-DF2 force constants of an adsorbate by finite differences in our DFT code, 4 runs (201 atoms): 1,750 to 2,282 s each on 16 vCPUs (AMD EPYC).", "r²SCAN+rVV10 single point on a slab in our DFT code, with a search for lower electronic states (201 atoms): 451 s on 32 vCPUs (AMD EPYC).", "optB88-vdW single point on a slab in our DFT code, with a search for lower electronic states (201 atoms): 170 s on 32 vCPUs (Intel Xeon).", "RPBE single point on a slab in our DFT code, with a search for lower electronic states (201 atoms): 123 s on 32 vCPUs (AMD EPYC)."]}